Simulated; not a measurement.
{"formula": "Ba3Si2B6O16", "space_group": "P-1", "property": "point defect", "of": {"defect": "interstitial O"}, "method": {"name": "r²SCAN supercell at one k-point, searched from several starting structures in PBEsol, corrected for its size, and set against HSE06's band edges", "program": "VASP 6.6.1, with our DFT code for the band edges and the permittivity, and pydefect 0.10.1 for the correction"}, "notes": ["Charges from +2 to −2 were calculated, in a supercell of 108 atoms whose images lie 10.6 Å apart. There, at one mean-value k-point, away from Γ, VASP relaxed 16 defect structures with PBEsol, and then, with r²SCAN, the best at each charge that the defect held. A relaxation stops, often at its first step in the second functional, once it is predicted to gain under 4 meV more in the first or 8 meV in the second, and that gain is counted. One that runs out of steps may have up to 50 meV left. The size correction (after Kumagai and Oba) uses a static permittivity of 7.6 to 8.7 by axis.", "Each charge's spin was chosen at a k-point that splits degenerate levels, and in PBEsol unless another came close there, so a higher one may be the true one. Only its likeliest places were calculated, so a lower one may have been missed. Only the nearest neighbours are listed, so longer bonds may be left out.", "The remaining notes are on the crystal's structure and ground state.", "The gap in r²SCAN is typically 20 to 30% too narrow, by our tests."], "caution": "Some of these results are doubtful; see the notes after them.", "values": {"stable_charges": null, "transition_levels": null, "formation_energy_with_fermi_level_at_valence_band_top_eV": null, "formation_energy_with_fermi_level_in_mid_gap_eV": null}, "structure": {"cell": {"a": 5.032, "b": 7.572, "c": 8.547, "alpha": 77.17, "beta": 77.73, "gamma": 87.36}, "sites": [["Ba", "1a", 0, 0, 0], ["Ba", "2i", 0.1211, 0.5798, 0.7341], ["Si", "2i", 0.2589, 0.1738, 0.5595], ["B", "2i", 0.3167, 0.7597, 0.296], ["B", "2i", 0.469, 0.3047, 0.9755], ["B", "2i", 0.4787, 0.0916, 0.253], ["O", "2i", 0.0287, 0.7267, 0.3888], ["O", "2i", 0.2003, 0.3242, 0.9943], ["O", "2i", 0.2786, 0.972, 0.6724], ["O", "2i", 0.2847, 0.1783, 0.3665], ["O", "2i", 0.3551, 0.6391, 0.1784], ["O", "2i", 0.3655, 0.9451, 0.2048], ["O", "2i", 0.4041, 0.7715, 0.8954], ["O", "2i", 0.4987, 0.7057, 0.4147]], "relaxed_in": "r²SCAN", "starting_structure": "a measured one from the Crystallography Open Database"}, "ground_state": {"method": "r²SCAN", "program": "our DFT code", "energy_above_hull_meV_per_atom": 0, "magnetic_order": "none"}, "notes_on_the_results": {"notes": ["The band edges are HSE06's, by our DFT code, 7.4 eV apart. Aligned by the mean electrostatic potential, HSE06's valence-band top lies 0.88 eV below r²SCAN's, and its conduction-band bottom 0.29 eV above r²SCAN's, whose gap is 6.21 eV with the supercell's settings. Unless it is said below, a deep level stays put while those edges move, so its depth changes by that edge's shift.", "The defect's levels aren't settled, since at a charge of +2 a run didn't finish or didn't settle.", "The study goes on without counting those runs of the defect, so none of the numbers below is settled. As the Fermi level rises through the gap, the defect's charge goes from +1 to 0, then −1, then −2. (+1/0) lies 0.75 eV above the valence-band top and 6.63 eV below the conduction-band bottom. (0/−1) isn't settled: it comes out 2.55 eV above the valence-band top and 4.82 eV below the conduction-band bottom, but would move towards the trapped hole's level by as much as that one is too deep. The crossing (0/−2) doesn't depend on that, and lies 3.29 eV above the valence-band top. (−1/−2) lies 4.02 eV above the valence-band top and 3.35 eV below the conduction-band bottom: its hole traps itself on a pair of O that were 2.41 Å apart. That comes from the closed shell's own orbital, counted from the band edge, which avoids the self-interaction that spreads such a carrier. This level moves with that edge, so HSE06's shift is no part of its depth.", "At a charge of −2, it has 1 Si at 1.66 Å and 1 Ba at 2.47 Å. At a charge of 0, it has 1 B at 1.50 Å and 1 O at 1.51 Å. At a charge of +1, with one unpaired electron and 65% of the atoms' spin on seven O, it has 1 O at 1.46 Å and 1 B at 1.53 Å. At a charge of −1 the defect has the trapped hole. It is shared by two O, which close from 2.41 to 2.08 Å and hold 65% and 26% of its orbital.", "Formation energy, not settled: 1.58 eV with the Fermi level in mid-gap (1.97 eV at the valence-band top and −5.46 eV at the conduction-band bottom), under the conditions of growth that favour the defect most, with a chemical potential, counted from the element at 0 K, of −1.10 eV for O, in equilibrium with O₂ gas at 1000 K and 1 bar. Under the conditions that favour it least, it costs 3.32 eV more. Where the energy is below zero, the defect would form until it had moved the Fermi level.", "At a charge of −1 the defect can capture an electron from the conduction-band bottom, which frees 3.35 eV. Its luminescence isn't settled, since its levels aren't, so these numbers are only for information. The atoms then move, by 6.1 amu^½ Å in mass-weighted distance, and give 1.68 eV to phonons, so the emission peaks at 1.67 eV. Of that relaxation, 0.42 eV is the correction for the cell's size, mostly for the ions' polarisation beyond it. The motion and its forces are only those within the cell. By the forces that set off that motion, the phonons' mean energy is 82 meV, and so the Huang–Rhys factor is 20. That makes the band 0.88 eV wide at half its height in the cold, and 0.91 eV at 300 K. The two states' parabolas cross 0.41 eV up, which is the classical barrier to capture without light. Any error in HSE06's gap passes into these energies.", "At a charge of +2 at least one starting structure didn't settle, or rearranged the whole cell, and is left out."], "on_the_method": {"known_error": "This sort of defect wasn't checked systematically, but donors' levels deeper than 0.1 eV were 0.4 eV from measured ones on average, and anion vacancies' 0.6 eV; formation energies were 0.5 eV off for Schottky and Frenkel pairs, nearly all in halides, and a like calculation of neutral oxygen vacancies was 0.8 eV off."}}, "run_times": {"this_property": ["Our DFT code, r²SCAN single point (27 atoms, 36 k-points): 5 s on 16 vCPUs (AMD EPYC).", "Our DFT code, HSE06 single point with band energies (27 atoms, 24 k-points, bands at 3 k-points): 3.8 min on 16 vCPUs (Intel Xeon).", "Our DFT code, r²SCAN single point with band energies (27 atoms, 72 k-points, bands at 4 k-points): 12 s on 16 vCPUs (Intel Xeon).", "Our DFT code, r²SCAN DFPT Γ-point phonons, permittivity and Born charges with their ground state (27 atoms, 36 k-points, further k-points of its own for the field's response): 5 s on one H100 GPU.", "pydefect, finite-size charge corrections, 21 runs: 2 to 9 s each on 4 vCPUs, summing to 67 s.", "Its runs, timed or not, include those on the perfect crystal, and any on an element, but not those behind its hull of competing phases."]}}